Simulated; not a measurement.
{"title": "H• breaking the last Si–N back bond of (*N)SiF₃, from the Si side, on amorphous Si₃N₄ with 4.3 F and 4.3 NH per nm² (after 2 HF), at site 1", "sort": "a radical's attack on the last back bond", "process": "chemical etching, by neutral molecules or atoms in a vacuum, with no ions, light or solvent", "equation": "(*N)SiF₃ + H(g) → *N• + SiHF₃(g)", "notation": "A star marks an atom that is bound to the rest of the solid, a dot a dangling bond, and (g) one molecule or atom in the gas.", "surface": "amorphous Si₃N₄ with 4.3 F and 4.3 NH per nm². The surface had already been through (*N)₃SiF + HF(g) → (*N)₂SiF₂ + *NH. Then came (*N)₂SiF₂ + HF(g) → (*N)SiF₃ + *NH. Each earlier step gave the lowest such product that a search found, whatever its barrier. The values are those of this slab's site 1 alone, and a glass's other sites can differ widely, even with the same formula.", "molecules": ["H, hydrogen atom"], "series": [{"series": "A radical breaks one of a surface atom's bonds (the surface: amorphous Si₃N₄ with 4.3 F and 4.3 NH per nm²; the site: 1; the bond: to *N (a back bond); the atom's end groups: F₃; the atom's bonds to the solid: 1; the atom that the radical attacks: the reacting one; the earlier steps: 2 × HF)", "what_changes": "the etchant", "here": "H"}, {"series": "A radical breaks one of a surface atom's bonds (the etchant: H; the surface: amorphous Si₃N₄ with 4.3 F and 4.3 NH per nm²; the site: 1; the bond: to *N (a back bond); the atom's end groups: F₃; the atom's bonds to the solid: 1; the earlier steps: 2 × HF)", "what_changes": "the atom that the radical attacks", "here": "the reacting one"}, {"series": "A radical breaks one of a surface atom's bonds (the etchant: H; the atom's end groups: F₃; the atom's bonds to the solid: 1; the atom that the radical attacks: the reacting one; the earlier steps: 2 × HF; the kind of bond: one to the solid)", "what_changes": "the surface and its site", "here": "amorphous Si₃N₄ with 4.3 F and 4.3 NH per nm²; site 1; (*N)SiF₃; bond to *N (a back bond)"}, {"series": "A radical breaks one of a surface atom's bonds (the etchant: H; the surface: amorphous Si₃N₄ with 4.3 F and 4.3 NH per nm²; the site: 1; the atom's end groups at first: F; the atom that the radical attacks: the reacting one; the kind of bond: one to the solid; the earlier steps' gas: HF)", "what_changes": "the number of earlier steps on that atom", "here": "2, (*N)SiF₃, bond to *N (a back bond)"}], "method": {"slab": "The slab was cut from a glass that learned NEP potentials quenched from the melt, and that r²SCAN+rVV10 relaxed to zero stress. Its lower part is held, and the cut bonds there are capped with H. The learned PET-MAD-S 1.6 annealed both the glass and the slab's top, and r²SCAN+rVV10 then chose among several forms. For this record DFT relaxed all but the 39 held atoms of the slab's 99 (Si₃₁N₄₁H₂₀F₇), in a periodic cell of 10.73 by 10.87 Å at 87° (1.16 nm²) that is 25 Å high. The cell's sides and the held atoms' places were set beforehand, with our DFT code, another plane-wave PAW code.", "dft": "Plane-wave PAW DFT in VASP 6.6.1, with a cutoff of 500 eV, the Γ point alone, Gaussian smearing of 0.01 eV and a dipole correction. Each gas is one molecule in a box, at the same cutoff. The PAW datasets are VASP's F_GW_new, H_GW, N_GW_new and Si, whose projectors are applied in real space on slabs. Structures were converged on r²SCAN+rVV10's own forces, to 0.03 eV/Å unless a doubt says otherwise, by our optimiser, in which a learned potential only chooses the next point. Each energy is then a single point from a fresh start, with its total moment held at a whole number. Where a closed shell on a slab had orbitals that polarise easily, or a narrow gap, a start with opposed moments was tried too, and a triplet if that won, if the gap was narrow or, in r²SCAN+rVV10, if one atom had filled and empty levels close together. A molecule with a small gap was tried at other total moments. Other methods began from r²SCAN+rVV10's moments, and on a slab kept an open shell's total. The lowest state is given, and that search can miss a lower one. The values in HSE06-D3(BJ), rev-vdW-DF2 and RPBE are such single points on r²SCAN+rVV10's structures, and not those methods' own minima or saddles. RPBE has no dispersion term, so can put a state that dispersion binds, as it does a large adsorbed molecule, far too high. Short launches in RPBE start each run, seed its spins, and print the charges of r²SCAN+rVV10's orbitals, which they then hold still. Their energies and forces, of which VASP can warn, aren't used. HSE06's exact exchange is on VASP's coarser grid (PRECFOCK = Fast), which by an estimate puts about 1% of such cases off by 0.02 to 0.05 eV, or over 10% of a small value.", "search": "Paths were searched with the potential PET-MAD (PET-MAD-S 1.6, learned from r²SCAN without spin), with D3(BJ) added. From 1 choice of reacting atoms it relaxed 80 poses with the bonds half made, tried to climb from 16 of them to saddles, and drove the bonds from 10 other starts, and found 10 paths, repeats included. 2 of the lowest paths were then tried in DFT. The record gives one that runs downhill from the gas if there is one, and otherwise the lowest, preferring those without side reactions. A lower path, or another reaction altogether, may exist. Any barrier between the gas and the path's start wasn't searched for in DFT. Beside those counts, a second search from 35 new starts, with another learned potential, offered DFT one further path. Paths that begin after some other reaction were refused. The lowest product was also sought by a second search, from new starts. DFT also relaxed 2 adsorbed forms that an earlier search had met on this surface, for this step or another. That gave the adsorbed complex. In a further try DFT led the etchant to the bond along 5 open lines, which PET-MAD had helped to choose. On a line, one of the etchant's atoms was held near points 0.2 Å apart while the rest relaxed roughly, and was then let go. Saddles were sought freely from the humps of any line that ended as asked. Of 5 starts, none gave the step's new bonds with no other change, and none took the etchant to another atom or bond.", "zero_point_terms": "They are harmonic, from the vibrations of 8 atoms at and around the reacting bonds, with all the others held. DFT's are from central differences of 0.03 Å, which soften the turning of an X–H, so that a free H₂'s or HF's reads up to about 200i cm⁻¹. "}, "known_errors": ["For five abstractions of H from silanes and germane by H or Br atoms in the gas, whose measured activation energies are 0.03 to 0.22 eV, r²SCAN+rVV10 and HSE06-D3(BJ) gave no barrier, and CCSD(T) on r²SCAN+rVV10's paths was 67% too low, so all missed our mark. The highest step of one atom's removal didn't predict the measured activation energies of eight whole etches of Si and SiO₂, and missed our mark. Three of those, all by halogens or their atoms, had a stage for which no path to a stable product was found, and the other five were off by 0.8 eV on average (about 80%). These checks, and any counts of repeated searches, are from calculations in our DFT code, another code. The quickest 26 of 28 steps that were searched afresh in both codes had the same sort of outcome, though in one a search found only a part of the path. Their r²SCAN+rVV10 barriers and other energies differed by a mean 0.018 eV (under 2%), and by at most 0.05 eV but for two reaction energies (0.13 and 0.28 eV), whose searches probably found different products. The other 2 weren't compared.", "In a random 44 steps with a whole barrier, a harder search from another seed moved that by a mean 0.04 eV (3%), and lowered no highest saddle by over 0.05 eV, but in two it found only a barrier 0.3 or 0.5 eV (5 or 48%) higher. Of eight with a partial or stray path, it lowered one by 1.05 eV (75% of those barriers' mean). Of 11 with no barrier, it gave a saddle in one. ", "Energies are electronic ones, extrapolated to no smearing, with no zero-point, thermal or entropy terms and no spin–orbit coupling. They hold for this slab and coverage, and the slab's size wasn't varied for this case.", "A surface that earlier steps prepared may not be in its lowest form. "], "doubts": ["Semilocal DFT spreads an unpaired electron too widely, which usually lowers a radical's barriers, and can remove them.", "This is one patch of 1.2 nm² of one glass, whose sites differ from each other and from other patches'. Its top has tetrahedra that share an edge, which may be unusually reactive."], "reacting_bonds": {"mechanism_searched": "The radical binds to the reacting Si atom, and the bond parts. An attack on the bond's other atom is another step.", "site_and_mechanism": "directly", "bonds_to_form": ["Si71–H100"], "bonds_to_break": ["Si71–N70"]}, "outcome": "No saddle was found. The path rose to a shallow minimum 0.08 eV above its start. So as far as it was followed, the step needs only the rise to the products apart. The rest of the way to the gas wasn't calculated. ", "values": [{"quantity": "rise with no saddle", "definition": "The energy of the products apart less that of the adsorbed complex. r²SCAN+rVV10 found no saddle on the way. The other methods didn't test for one.", "eV": {"r²SCAN+rVV10": 1.27, "HSE06-D3(BJ)": 1.37, "rev-vdW-DF2": 1.03, "RPBE": 0.25}, "agreement": "The slab's 3 methods with dispersion span 0.34 eV, or 27% of r²SCAN+rVV10's value.", "zero_point_term_to_add_eV": {"r²SCAN+rVV10": 0.09}}, {"quantity": "largest rise", "definition": "Each method's own largest rise from one state to a later one, between the reactants and the products, among the states that it calculated. In r²SCAN+rVV10 it's from the adsorbed complex to the products apart.", "eV": {"r²SCAN+rVV10": 1.27, "HSE06-D3(BJ)": 1.37, "rev-vdW-DF2": 1.03, "RPBE": 0.34}, "agreement": "The slab's 3 methods with dispersion span 0.34 eV, or 27% of r²SCAN+rVV10's value.", "zero_point_term_to_add_eV": {"r²SCAN+rVV10": 0.09}}, {"quantity": "adsorption energy", "definition": "The energy of the adsorbed complex less that of the reactants apart. It's negative where the gas binds, before it reacts. Only places near the reacting sites were searched.", "eV": {"r²SCAN+rVV10": -0.19, "HSE06-D3(BJ)": -0.06, "rev-vdW-DF2": -0.22, "RPBE": 0.01}, "agreement": "The slab's 3 methods with dispersion agree on the sign, and span 0.16 eV, or 84% of r²SCAN+rVV10's value.", "zero_point_term_to_add_eV": {"r²SCAN+rVV10": 0.06}}, {"quantity": "reaction energy", "definition": "The energy of the products apart less that of the reactants apart. It's negative where the step releases energy. The surface after was relaxed from this path's end, and may not be in its lowest form.", "eV": {"r²SCAN+rVV10": 1.09, "HSE06-D3(BJ)": 1.31, "rev-vdW-DF2": 0.81, "RPBE": 0.26}, "agreement": "The slab's 3 methods with dispersion agree on the sign, and span 0.50 eV, or 46% of r²SCAN+rVV10's value. RPBE, without dispersion, has the same sign as r²SCAN+rVV10.", "zero_point_term_to_add_eV": {"r²SCAN+rVV10": 0.14}}, {"quantity": "reaction energy before anything leaves", "definition": "The energy of the path's end less that of the reactants apart.", "eV": {"r²SCAN+rVV10": 0.64, "HSE06-D3(BJ)": 0.89, "rev-vdW-DF2": 0.44, "RPBE": 0.34}, "agreement": "The slab's 3 methods with dispersion agree on the sign, and span 0.45 eV, or 70% of r²SCAN+rVV10's value. RPBE, without dispersion, has the same sign as r²SCAN+rVV10.", "zero_point_term_to_add_eV": {"r²SCAN+rVV10": 0.17}}, {"quantity": "desorption energy of what leaves", "definition": "The energy of the products apart less that of the path's end. It includes the surface's relaxation afterwards, and no barrier to it was searched for.", "eV": {"r²SCAN+rVV10": 0.45, "HSE06-D3(BJ)": 0.42, "rev-vdW-DF2": 0.37, "RPBE": -0.09}, "agreement": "The slab's 3 methods with dispersion agree on the sign, and span 0.08 eV, or 18% of r²SCAN+rVV10's value. RPBE, without dispersion, has the opposite sign to r²SCAN+rVV10.", "zero_point_term_to_add_eV": {"r²SCAN+rVV10": -0.02}}], "notes": ["A separate search over sites and conformers found no product of this equation alone that lies more than 0.05 eV below this path's."], "states": {"about": "All of these are r²SCAN+rVV10's, unless a key names another method. An atom's number is its place in the cell, and a bonded neighbour is any atom within about 1.3 times the sum of the covalent radii, which at a saddle can be a mere contact. Energies count from the surface before the step, with any arriving gas far away. Stiff vibrations are the harmonic ones above 1300 cm⁻¹, of the atoms around the reacting bonds alone. An atom's moment is that within its Voronoi cell. A slab's gap and edges are those of the whole thin slab at its k-points, surface states and underside included, so they aren't the material's own. Where a molecule has no bound empty level, its LUMO is a state of its box. The dipole is the whole cell's, and is positive where its positive end is on top. Bader's charges are from VASP's smooth valence density, in basins that critic2 found, and in tests lay up to 0.23 e from those of our DFT code (about 6% of Si's, and 10% of H's). ", "in_order": [{"state": "the surface before the step", "is": "a minimum", "lengths_Å": {"Si71–N70": 1.67}, "bonded_neighbours_Å": {"N70": "Si71 1.67, Si69 1.72, Si60 1.77", "Si71": "F95 1.57, F98 1.58, F96 1.58, N70 1.67"}, "bader_charges_e": {"N70": -2.32, "Si71": 3.25}, "gap_eV": {"r²SCAN+rVV10": 4.21, "HSE06-D3(BJ)": 5.08}, "band_edges_from_the_vacuum_eV": {"r²SCAN+rVV10": {"highest_filled": -6.19, "lowest_empty": -1.97}, "HSE06-D3(BJ)": {"highest_filled": -6.86, "lowest_empty": -1.79}}, "dipole_e_Å": -0.58}, {"state": "the arriving gas", "is": "an atom of H", "bonded_neighbours_Å": {"H100": "none"}, "bader_charges_e": {"H100": 0.0}, "moments_muB": {"molecule": 1.0, "H100": 1.0}}, {"state": "the adsorbed complex", "is": "a minimum off the path, the lowest that was found with the gas whole, which may lie at another site", "energy_eV": -0.19, "lengths_Å": {"H100–N72": 2.2, "H100–H97": 1.96}, "bonded_neighbours_Å": {"N72": "H90 1.01, Si69 1.74, Si59 1.76", "H97": "N58 1.02", "H100": "none"}, "bader_charges_e": {"N72": -1.91, "H97": 0.46, "H100": -0.06}, "moments_muB": {"cell": 1.0, "H100": 0.79, "N72": 0.12}, "gap_eV": {"r²SCAN+rVV10": 3.1, "HSE06-D3(BJ)": 4.12}, "dipole_e_Å": -0.61}, {"state": "the path's start", "is": "a minimum", "energy_eV": 0.55, "lengths_Å": {"Si71–H100": 1.48, "Si71–N70": 1.97}}, {"state": "the path's end", "is": "a minimum", "energy_eV": 0.64, "lengths_Å": {"Si71–H100": 1.46, "Si71–N70": 3.22}, "stiff_vibrations_per_cm": [2354], "bonded_neighbours_Å": {"N70": "Si69 1.72, Si60 1.73", "Si71": "H100 1.46, F95 1.57, F96 1.57, F98 1.58", "H100": "Si71 1.46"}, "bader_charges_e": {"N70": -1.68, "Si71": 3.13, "H100": -0.62}, "moments_muB": {"cell": 1.0, "N70": 0.74, "N67": 0.15}, "gap_eV": {"r²SCAN+rVV10": 0.96, "HSE06-D3(BJ)": 1.97}, "dipole_e_Å": -0.32}, {"state": "the surface after the step", "is": "a minimum", "bonded_neighbours_Å": {"N70": "Si69 1.72, Si60 1.73"}, "bader_charges_e": {"N70": -1.68}, "moments_muB": {"cell": 1.0, "N70": 0.75, "N67": 0.13}, "gap_eV": {"r²SCAN+rVV10": 0.96, "HSE06-D3(BJ)": 1.96}, "band_edges_from_the_vacuum_eV": {"r²SCAN+rVV10": {"highest_filled": -6.03, "lowest_empty": -5.07}, "HSE06-D3(BJ)": {"highest_filled": -6.65, "lowest_empty": -4.68}}, "dipole_e_Å": -0.48}, {"state": "the leaving gas", "is": "a molecule of SiHF₃", "lengths_Å": {"Si71–H100": 1.46}, "stiff_vibrations_per_cm": [2353], "bonded_neighbours_Å": {"Si71": "H100 1.46, F98 1.57, F96 1.57, F95 1.57", "H100": "Si71 1.46"}, "bader_charges_e": {"Si71": 3.13, "H100": -0.63}, "homo_lumo_gap_eV": {"r²SCAN+rVV10": 9.83, "HSE06-D3(BJ)": 10.44}}]}, "structures": {"about": "Positions in Å of the reacting groups and the atoms that hold them, with the vacuum along +z. The minima and saddles are r²SCAN+rVV10's. The slab is periodic in its plane, so two bonded atoms may be printed a cell apart.", "the path's start": "Si60 4.49 10.66 12.22; Si69 2.22 9.25 12.96; N70 3.39 10.38 13.55; Si71 3.74 10.82 15.44; F95 3.21 9.32 15.77; F96 2.71 12.06 15.11; F98 5.30 10.90 14.98; H100 3.96 11.23 16.84", "the path's end": "Si60 4.45 10.64 12.25; Si69 2.23 9.26 12.98; N70 3.36 10.41 13.58; Si71 4.91 11.72 16.07; F95 3.89 10.71 16.70; F96 4.14 12.83 15.27; F98 5.88 10.93 15.11; H100 5.70 12.35 17.12"}, "run_times": ["search for the lowest product with the learned potential PET-MAD and D3(BJ), 3 runs (97 to 100 atoms): 363 to 480 s each on 16 vCPUs (AMD EPYC, Intel Xeon).", "r²SCAN+rVV10 relaxation in VASP, with the learned potential PET-MAD choosing the steps, 2 runs (95 to 97 atoms): 328 to 342 s each on 16 vCPUs (AMD EPYC).", "r²SCAN+rVV10 single point in VASP, after a rough start in RPBE, 14 runs (95 to 100 atoms): 145 to 688 s each on 32 vCPUs (AMD EPYC).", "r²SCAN+rVV10 relaxation of a molecule in VASP, with the learned potential PET-MAD choosing the steps, 4 runs (1 to 5 atoms): 89 to 112 s each on 8 vCPUs (AMD EPYC).", "r²SCAN+rVV10 single point of a molecule in VASP, after a rough start in RPBE, 4 runs (1 to 5 atoms): 82 to 146 s each on 8 vCPUs (AMD EPYC).", "r²SCAN+rVV10 relaxation in VASP, with the learned potential PET-MAD choosing the steps, 10 runs (95 to 100 atoms): 210 to 1,049 s each on 32 vCPUs (AMD EPYC, Intel Xeon).", "relaxations with the learned potential PET-MAD and D3(BJ) (99 atoms): 523 s on 8 vCPUs (AMD EPYC).", "search for the step's paths with the learned potential PET-MAD and D3(BJ) (100 atoms): 1,998 s on 16 vCPUs (AMD EPYC).", "starts for a second search with the learned potential PET-MAD and D3(BJ) (100 atoms): 389 s on 8 vCPUs (AMD EPYC).", "searches for saddles and their ends with a learned potential, and not DFT (100 atoms): 131 s on one shared H100.", "single points on a second search's paths with the learned potential PET-MAD and D3(BJ) (100 atoms): 123 s on 4 vCPUs (Intel Xeon).", "r²SCAN+rVV10 search for saddles and their ends in VASP, with the learned potential PET-MAD choosing the steps (100 atoms): 11,365 s on 32 vCPUs (AMD EPYC).", "first guesses at the step's saddles with the learned potential PET-MAD and D3(BJ) (100 atoms): 636 s on 16 vCPUs (AMD EPYC).", "relaxations with a learned potential, and not DFT (95 atoms): 15 s on one shared H100.", "checks of the proposed structures with the learned potential PET-MAD and D3(BJ) (100 atoms): 92 s on 8 vCPUs (AMD EPYC).", "rev-vdW-DF2 single point of a molecule in VASP, after a rough start in RPBE, 2 runs (1 to 5 atoms): 41 to 72 s each on 8 vCPUs (AMD EPYC, Intel Xeon).", "RPBE single point of a molecule in VASP, after a rough start in RPBE, 2 runs (1 to 5 atoms): 18 to 32 s each on 8 vCPUs (Intel Xeon).", "HSE06-D3(BJ) single point of a molecule in VASP, after a rough start in RPBE, 2 runs (1 to 5 atoms): 31 to 55 s each on 8 vCPUs (AMD EPYC, Intel Xeon).", "rev-vdW-DF2 single point in VASP, after a rough start in RPBE, 4 runs (95 to 100 atoms): 125 to 1,918 s each on 16 vCPUs (AMD EPYC, Intel Xeon).", "RPBE single point in VASP, after a rough start in RPBE, 4 runs (95 to 100 atoms): 106 to 546 s each on 16 vCPUs (AMD EPYC, Intel Xeon).", "HSE06-D3(BJ) single point in VASP, after a rough start in RPBE, 4 runs (95 to 100 atoms): 199 to 686 s each on 32 vCPUs (AMD EPYC, Intel Xeon).", "r²SCAN+rVV10 force constants by finite differences in VASP, 4 runs (95 to 100 atoms): 1,786 to 3,293 s each on 32 vCPUs (AMD EPYC).", "r²SCAN+rVV10 force constants by finite differences in VASP, 2 runs (1 to 5 atoms): 307 to 754 s each on 8 vCPUs (AMD EPYC, Intel Xeon).", "search for open lines to the bond with the learned potential PET-MAD and D3(BJ) (100 atoms): 343 s on 16 vCPUs (Intel Xeon).", "r²SCAN+rVV10 search for a direct attack in VASP, with the learned potential PET-MAD choosing the steps, 5 runs (100 atoms): 2,322 to 3,045 s each on 32 vCPUs (AMD EPYC, Intel Xeon)."]}